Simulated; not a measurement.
{"material": "amorphous In₇₄Si₁₈Sn₈ oxide", "nominal_atomic_percent": {"In": 28.14, "O": 61.98, "Si": 6.84, "Sn": 3.04}, "how_its_cells_were_made": "The learned potential PET-MAD-S 1.6 cooled 6 melts of about 100 atoms (starting temperature 3200 to 3800 K) at 71 to 85 K/ps, with its pressure corrected to DFT's, to 45% of their starting temperature, and then to 300 K in a few ps. VASP, in r²SCAN+rVV10 without spin, then relaxed each glass's atoms and volume at 0 K. Springs kept the hot anions from pairing. So fast a quench leaves more disorder than a real glass has, and the composition may really crystallise or unmix.", "cell": "Number 5 of 6. One cell's values scatter about the glass's.", "atoms_in_the_cell": {"In": 28, "O": 60, "Si": 6, "Sn": 3}, "structure": {"method": "A learned potential's quench, last relaxed in r²SCAN+rVV10 by our DFT code.", "cubic_cell_side_angstrom": 10.745, "positions_angstrom": {"In": [[5.44, 7.47, 0.12], [3.72, 4.17, 5.16], [0.44, 4.47, 8.23], [0.06, 7.79, 7.12], [5.97, 4.32, 8.02], [0.45, 5.4, 4.84], [7.54, 9.43, 8.19], [0.07, 0.78, 1.73], [4.63, 6.61, 3.16], [7.87, 1.32, 3.19], [2.03, 4.2, 2.47], [10.54, 10.16, 9.69], [5.94, 1.27, 6.18], [5.71, 9.64, 3.78], [6.26, 4.34, 0.37], [5.93, 1.12, 9.97], [0.45, 8.33, 2.88], [9.32, 10.08, 5.32], [2.14, 1.43, 9.94], [2.89, 0.91, 3.85], [3.15, 9.49, 1.22], [0.21, 2.21, 4.69], [9.14, 4.27, 2.55], [7.59, 4.32, 5.18], [2.55, 8.52, 5.29], [4.32, 9.52, 8.49], [8.69, 6.45, 10.19], [1.56, 7.07, 10.34]], "O": [[5.36, 5.83, 1.41], [1.19, 0.54, 8.28], [1.58, 10.59, 0.43], [4.5, 8.03, 4.9], [1.67, 3.71, 4.61], [8.74, 8.59, 9.78], [5.88, 8.35, 7.46], [7.64, 2.54, 6.74], [2.69, 5.76, 9.12], [9.6, 3.03, 8.44], [8.36, 5.92, 3.63], [3.97, 0.62, 1.97], [9.3, 8.51, 3.66], [2.95, 5.67, 3.78], [5.99, 0.22, 7.99], [1.75, 7.87, 1.44], [4.58, 4.14, 9.69], [0.66, 9.69, 6.16], [3.15, 2.82, 0.62], [0.69, 8.46, 9.0], [6.88, 7.89, 4.25], [2.36, 7.39, 7.09], [8.45, 4.46, 0.49], [10.45, 5.76, 6.81], [3.92, 2.97, 3.12], [2.32, 4.72, 6.82], [8.8, 0.49, 8.34], [2.12, 9.67, 3.47], [6.7, 6.07, 9.75], [1.89, 3.41, 9.33], [7.34, 0.13, 5.0], [9.96, 1.33, 6.28], [3.1, 10.01, 6.87], [4.69, 0.42, 4.72], [5.73, 2.4, 1.09], [10.6, 5.83, 9.78], [7.86, 7.61, 1.62], [2.47, 5.21, 0.67], [7.83, 0.75, 0.01], [7.04, 10.37, 2.34], [6.27, 9.34, 10.28], [9.65, 3.86, 4.72], [10.6, 1.5, 10.42], [3.99, 0.48, 9.75], [9.87, 0.59, 3.71], [7.24, 5.57, 6.81], [6.98, 2.99, 9.48], [0.21, 5.28, 2.64], [8.89, 8.66, 6.77], [5.02, 3.14, 6.46], [3.64, 8.28, 10.11], [1.89, 1.24, 5.7], [0.79, 7.45, 4.79], [7.28, 3.25, 3.45], [9.92, 9.72, 1.12], [4.8, 8.48, 2.11], [5.57, 5.42, 4.71], [1.35, 1.99, 2.78], [9.22, 2.3, 1.74], [4.6, 5.92, 7.28]], "Si": [[8.97, 1.85, 7.43], [4.24, 2.21, 1.71], [1.67, 0.07, 6.82], [3.02, 4.31, 10.17], [8.11, 7.45, 3.27], [3.01, 5.99, 7.53]], "Sn": [[5.91, 6.96, 6.04], [8.85, 2.5, 10.42], [7.93, 9.55, 0.75]]}}, "density": {"method": "The volume that VASP's r²SCAN+rVV10 gave after the learned potential's quench.", "known_error": "It was 4% from the measured density (root mean square) in 45 oxide glasses and dense films.", "g_per_cm3": 6.29}, "thermal_conductivity": {"method": "Calculated by the harmonic theory of Allen and Feldman, in r²SCAN+rVV10 without spin, by our plane-wave PAW DFT code. That relaxed the cell's atoms again at its volume, to 0.003 eV/Å, and found its force constants by perturbation theory, at 500 eV and Γ. They were interpolated to 4×4×4 wavevectors, with the long-ranged forces of the Born charges. A mode's diffusivity sums its couplings to the others by the heat flux, and we gave that sum's delta function a Gaussian's standard deviation of 1.1 meV, which is four spacings of the lower half of the modes. The modes have Bose–Einstein statistics, and the structure is frozen at every temperature. Anharmonicity, the long free paths of sound waves, any electrons' heat and a film's interfaces are left out.", "known_error": "It usually reads low, and it failed its check on films. For about 55 bulk oxide glasses at room temperature, it gave a median 0.8 of the measured value, and 0.65 to 1.1 for eight in ten. About a quarter of those were measured as diffusivities, which we multiplied by our own heat capacities. For 19 oxide and nitride films the median was 0.8 too, but that range was 0.5 to 1.6, and it predicted the changes between one laboratory's films no better than assuming none. In–Zn and In–Ga–Zn oxides read 0.45 to 0.75, and no oxide of Hf or Zr could be checked. Other temperatures are nearly unchecked, and the cold values can be much lower still, as Si₃N₄'s was at 100 K.", "at_300_k_w_per_m_k": 0.728, "along_x_y_and_z_at_300_k_w_per_m_k": [0.696, 0.754, 0.733], "by_temperature_w_per_m_k": {"100 K": 0.405, "150 K": 0.537, "200 K": 0.626, "250 K": 0.686, "300 K": 0.728, "400 K": 0.778, "500 K": 0.805, "600 K": 0.821}}, "dielectric_response": {"method": "Perturbation theory in r²SCAN+rVV10 by our DFT code, on a shifted 2×2×2 mesh, with the ions' part from the harmonic modes at Γ. One soft mode can dominate that part in a cell.", "known_error": "These weren't themselves checked against measurements. In 356 oxide cells both constants were a median 2% above those of a method in VASP, whose static constant erred by about 25% against measured oxides. That one was 1.6 to 1.8 times too high for five of nine films with much La or Zr, and only 0.4 to 0.6 of the four highest measured constants, those of Nb₂O₅, SrTa₂O₆, LaLuO₃ and a bismuth borate.", "electronic_dielectric_constant": 4.08, "static_dielectric_constant": 16.7, "mean_born_charges_e": {"In": 3.28, "O": -2.07, "Si": 3.37, "Sn": 4.08}}, "run_times": ["r²SCAN+rVV10 relaxation, perturbation theory with a field and Allen–Feldman sums in our DFT code (97 atoms): 626 s on 16 vCPUs (AMD EPYC)."]}